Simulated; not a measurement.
{"formula": "Lu2GeBr2", "space_group": "R-3m", "property": "Bader charges", "method": {"name": "r²SCAN+rVV10, with Bader's analysis of the density", "program": "our DFT code", "known_error": "In our tests on over 100 crystals, our DFT code's and VASP's mean charges of an element differed by 0.01 e in the median, and by about 0.3 e at most, in perchlorates, where our DFT code's match a calculation with all the electrons."}, "notes": ["A Bader charge is not an oxidation state: in a salt it's usually smaller, and in an alloy it also counts how the atoms share the space.", "Our own script averages the atoms' charges, and gives any maximum of the density on a bond between two like atoms of a non-metal or metalloid to those atoms."], "caution": "The crystal's structure or ground state is in some doubt; see the notes after the results.", "values": {"mean_charges_e": {"Lu": 1.78, "Ge": -2.06, "Br": -0.75}, "mean_basin_volumes_Å3": {"Lu": 15.2, "Ge": 31.4, "Br": 36.4}}, "structure": {"cell": {"a": 4.015, "c": 28.963}, "sites": [["Lu", "6c", 0, 0, 0.3863], ["Ge", "3a", 0, 0, 0], ["Br", "6c", 0, 0, 0.2205]], "relaxed_in": "r²SCAN+rVV10", "starting_structure": "a calculated one, made by putting other elements into a structure from the Materials Project or the Crystallography Open Database and relaxing it with the learned potential PET-OMat"}, "ground_state": {"method": "r²SCAN+rVV10", "program": "our DFT code", "energy_above_hull_meV_per_atom": 0, "magnetic_order": "none"}, "notes_on_the_results": {"notes": ["The remaining notes are on the crystal's structure and ground state.", "In r²SCAN+rVV10, a gap as narrow as this crystal's is often half the real one, or less."]}, "run_times": {"this_property": ["Our DFT code, r²SCAN+rVV10 single point with Bader charges (5 atoms, 392 k-points): 29 s on 4 vCPUs (Intel Xeon)."]}}